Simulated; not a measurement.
{"formula": "Y2CoTiO6", "space_group": "P2_1/c", "property": "effective masses", "method": {"name": "r²SCAN+U without spin–orbit coupling or phonons, as the bare bands' conductivity masses, averaged over each edge's carriers at 300 K", "program": "The DFT code and BoltzTraP2 26.3.1"}, "notes": ["A carrier's mass is the harmonic mean over directions.", "The distance to the next band is the least at one k-point, among the states within 0.1 eV of the edge.", "The moments are held in their order, which a real crystal may have lost at 300 K. Another order, even of nearly the same energy, can halve or double a heavy mass.", "These masses can depend strongly on the U, and with the same U two codes differed by a quarter in one of our tests. Real carriers in such a crystal may hop as small polarons, which are left out.", "The remaining notes are on the crystal's structure and ground state.", "In our tests on oxides, the gap in r²SCAN with a U missed measured ones by 0.5 eV on average, and was about as often too wide as too narrow.", "r²SCAN+U can choose the wrong magnetic order, or give one to a crystal that really has none."], "caution": "Some of these results are doubtful; see the notes after them.", "values": {"electron_mass_mₑ": 3.4, "electron_masses_by_direction_mₑ": {"along b": 1.9, "at 26° from the normal to the bc plane": 3.7, "at 6° from [10−1]": 11}, "electron_density_of_states_mass_mₑ": 3.1, "effective_density_of_conduction_states_at_300_K_per_cm3": 1.4e+20, "distance_to_the_next_conduction_band_of_its_spin_eV": 0.04, "hole_mass_mₑ": 5.9, "hole_masses_by_direction_mₑ": {"at 5° from the normal to the ab plane": 2.9, "along b": 11, "at 5° from a": 14}, "hole_density_of_states_mass_mₑ": 9.9, "effective_density_of_valence_states_at_300_K_per_cm3": 7.9e+20, "distance_to_the_next_valence_band_of_its_spin_eV": 0.0}, "structure": {"cell": {"a": 5.292, "b": 5.631, "c": 9.242, "beta": 124.21}, "sites": [["Y", "4e", 0.227, 0.0706, 0.7476], ["Co", "2a", 0, 0, 0], ["Ti", "2d", 0.5, 0, 0.5], ["O", "4e", 0.1445, 0.1858, 0.4445], ["O", "4e", 0.2549, 0.7065, 0.4353], ["O", "4e", 0.3766, 0.046, 0.2582]], "relaxed_in": "r²SCAN+U (U = 2.3 eV on Co and 1.4 eV on Ti)", "starting_structure": "a calculated one from the Alexandria database"}, "ground_state": {"method": "r²SCAN+U", "program": "dft", "energy_above_hull_meV_per_atom": 0, "magnetic_order": "antiferromagnetic"}, "notes_on_the_results": {"notes": ["Two bands of one spin meet at the valence top.", "The magnetic cell is twice as large as the crystal's primitive cell. That folds the bands, so the next band can be the same one, brought from another wavevector."], "on_the_method": {"known_error": "We have no test on magnets or on bands as narrow as its electrons' and holes', whose masses depend strongly on the functional and the U, and whose real carriers often hop as small polarons."}}, "run_times": {"this_property": ["r²SCAN+U single point with band energies, 9 runs (40 atoms, 96 k-points, spin-polarised): from 69 s (bands at 39 k-points) to 2.9 min (bands at 160 k-points) on 16 vCPUs (AMD EPYC), summing to 21 min.", "BoltzTraP2, band interpolation and Boltzmann transport (40 atoms, 36 bands, 540 irreducible k-points): 9 s on 4 vCPUs (Intel Xeon).", "Together these used 5.6 vCPU-hours."]}}